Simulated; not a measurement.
{"formula": "BN", "space_group": "F-43m", "property": "a dopant's or impurity's charge states, levels and formation energy", "of": {"defect": "Ce on B's site"}, "series": ["Guests on B's site in BN (F-43m)", "Ce on B's site in different crystals"], "results": {"r²SCAN": {"method": {"name": "r²SCAN supercell at one k-point, searched from several starting structures in PBEsol, corrected for its size, and set against HSE06's band edges, with the energies of the states that are stable or nearly so from a larger supercell of 280 atoms", "program": "VASP 6.6.1 for the supercells and the alignment of the band edges, and our DFT code for the host's permittivities, gap in HSE06 and competing phases, with our own scripts for the search, the relaxations and the size correction", "known_error": "Levels of a 4f shell weren't checked against measurement. In r²SCAN, Eu's lay 1.1 and 2.9 eV nearer the valence band, in two crystals, than an empirical model of spectra puts them. Formation energies were checked only for 8 interstitial 3d metals in Si, and were 0.43 eV (16%) from measured ones on average, and mostly too low.", "formation_energies": "They are VASP's, all lowered by 0.14 eV, which is our DFT code's difference from it on single points at a charge of +1, each with its own elements. That is because VASP's PAW files here are lighter."}, "values": {"host_band_gap_in_HSE06_eV": 5.79, "stable_charges": [1, 0], "transition_levels": [{"charges": "+1/0", "above_valence_band_eV": 3.91, "below_conduction_band_eV": 1.88}], "formation_energy_with_fermi_level_at_valence_band_top_eV": {"+2": 10.27, "+1": 10.26, "0": 14.17, "-1": 20.76}, "formation_energy_with_fermi_level_in_mid_gap_eV": 13.16, "growth_for_these_energies": {"favours_the_defect": "most", "chemical_potentials_from_elements_at_0_K_eV": {"Ce": -2.07, "B": -1.16}, "in_equilibrium_with": ["solid CeBN₂ from the Materials Project"]}, "unpaired_electrons": {"+1": 0, "0": 1}, "capture_of_a_carrier": {"charge_before": 0, "captures": "hole", "zero_phonon_line_eV": 3.91, "relaxation_energy_eV": 0.39, "mean_phonon_energy_meV": 138, "huang_rhys_factor": 2.8, "classical_barrier_to_nonradiative_capture_eV": 7.88, "emission_peak_if_radiative_eV": 3.52, "emission_width_at_300_K_eV": 0.55}}, "bader_charges": {"method": "Bader's partition of r²SCAN's density in our DFT code, on VASP's structures and spins, in units of e. They are usually much smaller than formal charges.", "by_the_cell's_charge": {"+1": {"guest": 1.99, "atom_that_it_replaces": 2.26, "nearest_neighbours": [{"element": "N", "count": 4, "mean_charge": -2.08, "in_the_perfect_crystal": -2.26}]}, "0": {"guest": 1.72, "atom_that_it_replaces": 2.26, "nearest_neighbours": [{"element": "N", "count": 4, "mean_charge": -2.18, "in_the_perfect_crystal": -2.26}]}}}, "second_code": {"method": "Our DFT code repeated the stable states in r²SCAN as single points on VASP's structures and spins, with its own PAW files and its own energies of the elements. It then searched each for a lower electronic state, with the spin free and the atoms held. The structures, the band edges, any change in a larger supercell and any hydrogen-like estimate are taken from the first calculation, so those aren't checked.", "levels_above_valence_band": {"(+1/0)": {"VASP_eV": 3.91, "dft_eV": 3.88, "difference_as_percent_of_the_gap": -0.4}}, "formation_energy_from_the_elements_in_mid_gap": {"VASP_eV": 12.38, "dft_eV": 12.24, "difference_as_percent": -1.1}, "search_by_charge": {"+1": "It found no state more than 0.05 eV lower.", "0": "It found no state more than 0.05 eV lower."}}, "g0w0": {"method": "Our DFT code ran G₀W₀ from r²SCAN, without spin–orbit coupling, on the host's own cell, with a k-mesh of 6×6×6, and on the defect's closed shells, with the supercell's 128 sites and one k-point. A closed shell's quasiparticle gives the level with the atoms held, and our own code corrects that for the cell's size, taking its charge as a point. VASP's energy of the relaxation that follows is added where an electron leaves, and subtracted where one arrives. A level that takes several electrons at once is the mean of its steps. These levels weren't converged in the cell's size or checked against measurements, and a d or f level can depend strongly on the functional from which G₀W₀ starts.", "host's_gap_eV": 6.64, "levels": {"(+1/0)": {"r²SCAN's_level_as_percent_of_HSE06's_gap": 67, "doubt": "Our DFT code warned of this quasiparticle, or it mixes several of r²SCAN's orbitals.", "G₀W₀'s_level_above_its_valence_band_eV": 4.14, "as_percent_of_its_gap": 62, "steps": [{"from_charge": 1, "to_charge": 0, "G₀W₀'s_level_with_the_atoms_held_eV": 4.69, "r²SCAN's_relaxation_energy_eV": 0.38, "change_in_a_larger_supercell_eV": -0.16}]}}}}, "HSE06": {"method": {"name": "HSE06 supercell at one k-point, with the atoms relaxed from where r²SCAN left them after a search in PBEsol, and corrected for its size, with r²SCAN's changes of energy in a larger supercell of 280 atoms", "program": "Our DFT code, after the semilocal runs in VASP 6.6.1, with our own scripts for the search, the relaxations and the size correction", "known_error": "Levels of a 4f shell weren't checked against measurement. In r²SCAN, Eu's lay 1.1 and 2.9 eV nearer the valence band, in two crystals, than an empirical model of spectra puts them."}, "values": {"host_band_gap_eV": 5.79, "stable_charges": [1, 0], "transition_levels": [{"charges": "+1/0", "above_valence_band_eV": 3.62, "below_conduction_band_eV": 2.17}], "capture_of_a_carrier": {"charge_before": 0, "captures": "hole", "zero_phonon_line_eV": 3.62, "relaxation_energy_eV": 0.44, "mean_phonon_energy_meV": 137, "huang_rhys_factor": 3.2, "classical_barrier_to_nonradiative_capture_eV": 5.7, "emission_peak_if_radiative_eV": 3.18, "emission_width_at_300_K_eV": 0.58}}}, "DD-RSH-CAM": {"method": {"name": "DD-RSH-CAM supercell at one k-point, with the atoms relaxed from where r²SCAN left them after a search in PBEsol, and corrected for its size, with r²SCAN's changes of energy in a larger supercell of 280 atoms", "program": "Our DFT code, after the semilocal runs in VASP 6.6.1, with our own scripts for the search, the relaxations and the size correction", "known_error": "Levels of a 4f shell weren't checked against measurement. In r²SCAN, Eu's lay 1.1 and 2.9 eV nearer the valence band, in two crystals, than an empirical model of spectra puts them."}, "values": {"host_band_gap_eV": 6.54, "stable_charges": [1, 0], "transition_levels": [{"charges": "+1/0", "above_valence_band_eV": 4.21, "below_conduction_band_eV": 2.33}], "capture_of_a_carrier": {"charge_before": 0, "captures": "hole", "zero_phonon_line_eV": 4.21, "relaxation_energy_eV": 0.49, "mean_phonon_energy_meV": 136, "huang_rhys_factor": 3.6, "classical_barrier_to_nonradiative_capture_eV": 6.99, "emission_peak_if_radiative_eV": 3.71, "emission_width_at_300_K_eV": 0.61}}}}, "agreement": "The functionals r²SCAN, HSE06 and DD-RSH-CAM agree that this defect can turn positive (a donor level), and that it is stable at a charge of +1 and 0. A level counts here however deep it is, and needn't dope the crystal. The one level that can be compared is (+1/0): r²SCAN, HSE06 and DD-RSH-CAM put it 68%, 63% and 64% of the way up their gaps, and differ by 5% of the gap. These results aren't independent: the hybrids start from r²SCAN's structures and spins, or from each other's, and try no other charge, and r²SCAN takes HSE06's band edges.", "formation_energy_from_the_elements_in_mid_gap": {"about": "The guest comes from its element at 0 K, and any atom that it replaces returns to its own, so no compound limits their chemical potentials. The Fermi level is in the middle of HSE06's gap, and each method has its own lowest charge there. The elements have r²SCAN's structures and magnetic orders in each method, but for weak moments and moves worth under 0.05 eV, and any change that r²SCAN found in a larger supercell is added in each. Unless it's noted otherwise, the r²SCAN and rev-vdW-DF2 values are VASP's, shifted by our DFT code's difference from it on single points in r²SCAN. The HSE06 value comes from the same code and supercells as its levels, with no dispersion forces. The rev-vdW-DF2 value comes from single points in VASP on r²SCAN's structures and spins, at each charge within 0.5 eV of the lowest in r²SCAN. HSE06's and rev-vdW-DF2's formation energies haven't been checked against measurements. HSE06's value rests on elemental Ce, and a hybrid is poorly suited to a metal with partly filled d bands.", "r²SCAN": {"program": "VASP, shifted towards our DFT code", "charge": 1, "energy_eV": 12.24}, "HSE06": {"program": "our DFT code", "charge": 1, "energy_eV": 11.61, "by_charge_with_fermi_level_at_valence_band_top_eV": {"+1": 8.71, "0": 12.34}}, "rev-vdW-DF2": {"program": "VASP, shifted towards our DFT code", "charge": 1, "energy_eV": 12.32}, "agreement": {"on_the_sign": "they agree", "spread_eV": 0.71, "spread_as_percent_of_the_mean_size": 6}}, "explaining_quantities": {"about": "These are for the first supercell, and the charges that came out stable, except those whose energy is only an estimate. Each functional relaxes from the last one's structure, and stops once it's predicted to gain under 8 meV more (16 in r²SCAN, after its first step), so distances may be a few hundredths of an Å off its own minimum, or still the last one's. One k-point can split bonds that should be equal, by as much as 6% for a soft centre in a narrow gap, and so a splitting of that size doesn't show a real distortion. A guest's move off its site may be false too. Orbitals are Kohn–Sham ones at the supercell's one k-point, which misses the band edges, and count from that functional's own valence-band top with no correction for the cell's charge, so they aren't transition levels. The nearest atoms needn't all be bonded.", "host_band_edges_on_r²SCAN's_structure_with_the_mean_potentials_aligned": {"r²SCAN": {"valence_band_top_eV": 0.0, "conduction_band_bottom_eV": 4.98}, "HSE06": {"valence_band_top_eV": -0.7, "conduction_band_bottom_eV": 5.09}}, "host_static_permittivity_in_r²SCAN_principal_values": [6.9, 6.9, 6.9], "r²SCAN": {"moments_and_shares": "within VASP's atomic spheres", "nearest_atoms_of_the_replaced_atom_Å": {"N": [1.56, 1.56, 1.56, 1.56]}, "by_charge": {"+1": {"no_atom_moved_in_this_functional": true, "nearest_atoms_Å": {"N": [1.98, 1.98, 1.99, 1.99]}, "guest_off_its_site_Å": 0.02, "largest_move_of_a_host_atom_Å": 0.43, "the_cell's_moment_μB": 0, "highest_filled_orbital": {"eV": 0.09, "percent_on_the_guest": 23}, "lowest_empty_orbital": {"eV": 2.89, "percent_on_the_guest": 96}}, "0": {"nearest_atoms_Å": {"N": [2.01, 2.01, 2.01, 2.03]}, "guest_off_its_site_Å": 0.01, "largest_move_of_a_host_atom_Å": 0.46, "the_cell's_moment_μB": 1, "moment_on_the_guest_μB": 0.89, "highest_filled_orbital": {"eV": 4.67, "percent_on_the_guest": 95}, "lowest_empty_orbital": {"eV": 5.49, "percent_on_the_guest": 69}}}}, "HSE06": {"moments_and_shares": "Hirshfeld's and Voronoi's, in our DFT code", "nearest_atoms_of_the_replaced_atom_Å": {"N": [1.56, 1.56, 1.56, 1.56]}, "by_charge": {"+1": {"nearest_atoms_Å": {"N": [1.97, 1.98, 1.98, 1.98]}, "guest_off_its_site_Å": 0.02, "largest_move_of_a_host_atom_Å": 0.42, "the_cell's_moment_μB": 0, "highest_filled_orbital": {"eV": -0.03, "percent_on_the_guest": 11}, "lowest_empty_orbital": {"eV": 4.62, "percent_on_the_guest": 86}}, "0": {"nearest_atoms_Å": {"N": [2.01, 2.01, 2.02, 2.03]}, "guest_off_its_site_Å": 0.02, "largest_move_of_a_host_atom_Å": 0.46, "the_cell's_moment_μB": 1, "moment_on_the_guest_μB": 0.92, "highest_filled_orbital": {"eV": 3.88, "percent_on_the_guest": 87}, "lowest_empty_orbital": {"eV": 6.53, "percent_on_the_guest": 4}}}}, "DD-RSH-CAM": {"moments_and_shares": "Hirshfeld's and Voronoi's, in our DFT code", "nearest_atoms_of_the_replaced_atom_Å": {"N": [1.56, 1.56, 1.56, 1.56]}, "by_charge": {"+1": {"nearest_atoms_Å": {"N": [1.97, 1.98, 1.98, 1.98]}, "guest_off_its_site_Å": 0.02, "largest_move_of_a_host_atom_Å": 0.42, "the_cell's_moment_μB": 0, "highest_filled_orbital": {"eV": -0.12, "percent_on_the_guest": 8}, "lowest_empty_orbital": {"eV": 6.33, "percent_on_the_guest": 62}}, "0": {"nearest_atoms_Å": {"N": [2.01, 2.01, 2.03, 2.03]}, "guest_off_its_site_Å": 0.02, "largest_move_of_a_host_atom_Å": 0.46, "the_cell's_moment_μB": 1, "moment_on_the_guest_μB": 0.94, "highest_filled_orbital": {"eV": 3.12, "percent_on_the_guest": 88}, "lowest_empty_orbital": {"eV": 7.32, "percent_on_the_guest": 2}}}}}, "structure": {"host": {"relaxed_in": "r²SCAN", "relaxed_by": "our DFT code", "cell": {"a": 3.61}, "sites": [["B", "4a", 0, 0, 0], ["N", "4c", 0.25, 0.25, 0.25]], "starting_structure": "a measured one from the Crystallography Open Database"}, "defect_in_r²SCAN": {"supercell_vectors_Å": [[-7.219, 0.0, 7.219], [0.0, 7.219, 7.219], [-7.219, 7.219, 0.0]], "the_16_nearest_atoms_from_the_guest_by_charge_Å": {"+1": [["N", -1.15, -1.15, 1.12], ["N", 1.15, 1.15, 1.13], ["N", 1.14, -1.14, -1.17], ["N", -1.14, 1.14, -1.17], ["B", -1.88, -0.04, 1.85], ["B", -0.04, -1.88, 1.85], ["B", 0.04, 1.88, 1.85], ["B", 1.88, 0.04, 1.85], ["B", 1.87, -1.87, -0.06], ["B", -1.87, 1.87, -0.06], ["B", -1.88, -1.88, 0.01], ["B", 1.88, 1.88, 0.01], ["B", 0.03, -1.87, -1.9], ["B", -1.87, 0.03, -1.9], ["B", 1.87, -0.03, -1.9], ["B", -0.03, 1.87, -1.9]], "0": [["N", 1.16, -1.16, -1.17], ["N", -1.17, -1.17, 1.15], ["N", 1.17, 1.17, 1.15], ["N", -1.17, 1.17, -1.18], ["B", -0.04, -1.87, 1.86], ["B", 1.87, 0.05, 1.86], ["B", -1.87, -0.05, 1.87], ["B", 1.87, -1.87, -0.05], ["B", 0.05, 1.87, 1.87], ["B", -1.87, -1.87, 0.04], ["B", 1.87, 1.87, 0.04], ["B", 0.05, -1.87, -1.87], ["B", 1.87, -0.05, -1.87], ["B", -1.87, 1.87, -0.06], ["B", -1.87, 0.05, -1.88], ["B", -0.05, 1.87, -1.88]]}}}, "notes": {"on all the methods": ["Charges from +2 to −3 were calculated, in a supercell of 128 atoms whose images lie 10.2 Å apart. There, at one mean-value k-point, away from Γ, VASP relaxed 41 defect structures with PBEsol, and then, with r²SCAN, the best at each charge that the defect held. A relaxation stops, often at its first step in the second functional, once it is predicted to gain under 4 meV more in the first or 8 meV in the second (16 after its first step), and that gain is counted. One that runs out of steps may have up to 50 meV left. The size correction (after Kumagai and Oba) uses a static permittivity of 6.9. Of the structures in PBEsol, 20 began from random distortions, at charges of +2, +1 and 0. Where PBEsol left other forms near the best there, the lowest few were relaxed in r²SCAN too. That stage found no clearly lower state that is counted.", "At a charge of +1 and 0 the larger supercell changed the energy by far more than is usual, so the two cells may have relaxed to different structures, and the energies and levels there are less sure.", "Only the nearest neighbours are listed, so longer bonds may be left out.", "Every value leaves out spin–orbit coupling, which in r²SCAN hardly changes the host's gap.", "The host was relaxed with its symmetry kept. On a coarser k-mesh that both codes took, VASP's gap with the supercell's PAW files differs from our DFT code's in HSE06 by −0.008 eV (−0.1%), and in DD-RSH-CAM by −0.005 eV (−0.1%).", "DD-RSH-CAM's share of exact exchange comes from the electronic permittivity in r²SCAN, and wasn't made self-consistent. Fitted to the screening in the random-phase approximation on r²SCAN's bands, its inverse range is 1.65 Å⁻¹.", "The search can still miss a lower structure. In 91 settled defects of a random sample, twelve further random starting structures at each charge that they held lowered the least energy at some Fermi level by over 0.1 eV in 11, in r²SCAN's first supercell. The median of those falls was 0.4 eV (17% of the gap), and the largest 1.9 eV. Counting unstable charges too, 27 of 424 states fell by over 0.1 eV. This record's values include no such further random structures.", "To scale any error here, 0.1 eV is 1.7% of this crystal's gap in HSE06. The tests and other runs of ours that the methods' notes cite mostly used earlier builds of the programs."], "on r²SCAN": ["Aligned by the mean electrostatic potential, HSE06's valence-band top lies 0.70 eV below r²SCAN's, and its conduction-band bottom 0.11 eV above r²SCAN's, whose gap is 4.98 eV with the supercell's settings. Unless it is said below, a deep level stays put while those edges move, so its depth changes by that edge's shift.", "With r²SCAN, VASP also relaxed the states that are stable or nearly so in a larger supercell, of 280 atoms whose images lie 13.0 Å apart, and corrected them likewise. That changed their energies by −0.40 eV at +2, −0.59 eV at +1 and −0.76 eV at 0. The results include those changes, while the structures and the relaxation that follows a capture are the first cell's. Any other charge takes the change of the nearest one that was repeated. Counting from the valence-band top, the first cell alone gave (+2/+1) at 0.19 eV; (+1/0) at 4.07 eV. A still larger cell might move (+1/0) and the formation energy by up to as much again, either way.", "At a charge of +1, it has 4 N at 1.99 Å, where B had 4 N at 1.56 Å. At a charge of 0, with one unpaired electron and 92% of the atoms' spin on one Ce, it has 4 N at 2.02 Å, where B had 4 N at 1.56 Å.", "At a charge of 0 the defect can capture a hole from the valence-band top, which frees 3.91 eV. The atoms then move, by 0.4 amu^½ Å in mass-weighted distance, and give 0.39 eV to phonons, so the emission peaks at 3.52 eV. Of that relaxation, 0.17 eV is the correction for the cell's size, mostly for the ions' polarisation beyond it. The motion and its forces are only those within the cell. By the forces that set off that motion, the phonons' mean energy is 138 meV, and so the Huang–Rhys factor is 2.8. That makes the band 0.55 eV wide at half its height in the cold, and 0.55 eV at 300 K. The two states' parabolas cross 7.9 eV up, which is the classical barrier to capture without light. Any error in HSE06's gap passes into these energies. Stiff modes rule the phonons' mean energy, so the Huang–Rhys factor is a lower bound. This isn't the light of a transition within Ce's own d or f shells, which wasn't calculated. In our tests of an earlier version of this method in GaN, emission peaks were 0.15 to 0.9 eV too low, or 4 to 26% of its gap.", "Where Ce has a partly filled d or f shell, its levels are less sure, since r²SCAN misplaces such a shell. Spin–orbit coupling is left out, though it is strong in the f shell of Ce.", "With the Fermi level at the valence-band top, the formation energy is 27.84 eV at a charge of −2 and 35.53 eV at −3. By these runs those charges are never stable, and in a larger cell the defect may not keep them.", "N₂ is taken as no richer than at 1000 K and 1 bar, and all else is at 0 K.", "The supercell's shape and volume were held, and the strain around this Ce reaches its images, so the formation energies may be too high or too low.", "At a charge of −1, where it isn't stable, the last carriers may be the band's own, which only so small a cell holds near the defect. The size correction reaches 1.7 eV in the first supercell, so the energy at a charge of +2 is less sure. HSE06 often makes so wide a gap too narrow, by a few tenths of an eV or, in the widest, by over 2 eV, so levels may lie further from one edge or both than is given, and one just inside the true gap may be missed. The edges' error also passes into the formation energies of charged states, and of those with a shallow or localised carrier.", "The chemical potentials rest on energies at 0 K in r²SCAN, by our DFT code, of the elements, the host and any competing phases, each relaxed within its symmetry and searched for lower magnetic states in small cells. Those phases were picked from lists of known and predicted crystals by earlier calculations and learned potentials' estimates, so one may have been missed. Unmeasured cells that seem to be only the host with a little of the guest weren't counted.", "The formation energy depends only on the difference between the two chemical potentials, and other pairs may give the same."], "on HSE06": ["Our DFT code then relaxed the perfect cell and six of the defect's structures in HSE06, on the same lattice. The perfect cell's atoms hardly moved. The valence-band top is the perfect cell's highest level, moved by HSE06's step from its k-point to the true top, and the gap of 5.8 eV is HSE06's by our DFT code.", "At each structure's end our DFT code searched for a lower electronic state, with the net spin free. The atoms were held in that search, so it can miss a state that is lower only once they have moved. For the states that count it found none more than 0.03 eV lower.", "With r²SCAN, VASP also relaxed the states that are stable or nearly so in a larger supercell, of 280 atoms whose images lie 13.0 Å apart, and corrected them likewise. That changed their energies by −0.40 eV at +2, −0.59 eV at +1 and −0.76 eV at 0. HSE06 wasn't run in that cell, and its energies at those charges are given the same changes. A still larger cell might move a level by up to as much again, either way. Any other charge takes the change of the nearest one that was repeated.", "As the Fermi level rises through the gap, the defect's charge goes from +1 to 0. (+1/0) lies 3.62 eV above the valence-band top and 2.17 eV below the conduction-band bottom. No negative state was found to be stable in the gap.", "Counting from the valence-band top, the study from r²SCAN's energies, in the same gap, has (+1/0) at 3.91 eV.", "At a charge of +1, it has 4 N at 1.98 Å, where B had 4 N at 1.56 Å. At a charge of 0, with one unpaired electron and 91% of the atoms' spin on one Ce, it has 4 N at 2.02 Å, where B had 4 N at 1.56 Å.", "In HSE06 some of the charge is in a band at a charge of −1, −2 and −3, so those are left out.", "The defect's own relaxation in HSE06 gained 0.01 eV at +2, 0.01 eV at +1 and 0.01 eV at 0.", "At a charge of 0 the defect can capture a hole from the valence-band top, which frees 3.62 eV. The atoms then move, by 0.4 amu^½ Å in mass-weighted distance, and give 0.44 eV to phonons, so the emission peaks at 3.18 eV. Of that relaxation, 0.17 eV is the correction for the cell's size, mostly for the ions' polarisation beyond it. The motion and its forces are only those within the cell. By the forces that set off that motion, the phonons' mean energy is 137 meV, and so the Huang–Rhys factor is 3.2. That makes the band 0.58 eV wide at half its height in the cold, and 0.58 eV at 300 K. The two states' parabolas cross 5.7 eV up, which is the classical barrier to capture without light. Any error in HSE06's gap passes into these energies. Stiff modes rule the phonons' mean energy, so the Huang–Rhys factor is a lower bound. This isn't the light of a transition within Ce's own d or f shells, which wasn't calculated. This hybrid's light, as it's calculated here, wasn't checked against measurement.", "Where Ce has a partly filled d or f shell, its levels are less sure, since its starting structures and spins come from semilocal functionals, and a hybrid too can misplace such a shell. Spin–orbit coupling is left out, though it is strong in the f shell of Ce.", "HSE06 often makes so wide a gap too narrow, by a few tenths of an eV or, in the widest, by over 2 eV, so levels may lie further from one edge or both than is given, and one just inside the true gap may be missed."], "on DD-RSH-CAM": ["Our DFT code then relaxed the perfect cell and six of the defect's structures in DD-RSH-CAM, on the same lattice. The perfect cell's atoms hardly moved. The valence-band top is the perfect cell's highest level, moved by DD-RSH-CAM's step from its k-point to the true top, and the gap of 6.5 eV is DD-RSH-CAM's by our DFT code. DD-RSH-CAM's share of exact exchange falls from 100% at short range to 22% at long range, which is the inverse of the crystal's electronic permittivity, and is half way between at 0.3 Å.", "At each structure's end our DFT code searched for a lower electronic state, with the net spin free. The atoms were held in that search, so it can miss a state that is lower only once they have moved. For the states that count it found none more than 0.03 eV lower.", "With r²SCAN, VASP also relaxed the states that are stable or nearly so in a larger supercell, of 280 atoms whose images lie 13.0 Å apart, and corrected them likewise. That changed their energies by −0.40 eV at +2, −0.59 eV at +1 and −0.76 eV at 0. DD-RSH-CAM wasn't run in that cell, and its energies at those charges are given the same changes. A still larger cell might move a level by up to as much again, either way. Any other charge takes the change of the nearest one that was repeated.", "As the Fermi level rises through the gap, the defect's charge goes from +1 to 0. (+1/0) lies 4.21 eV above the valence-band top and 2.33 eV below the conduction-band bottom. No negative state was found to be stable in the gap.", "Counting from the valence-band top, the study from r²SCAN's energies, in HSE06's gap of 5.8 eV, has (+1/0) at 3.91 eV. That puts (+1/0) 1.88 eV below HSE06's conduction-band bottom.", "At a charge of +1, it has 4 N at 1.98 Å, where B had 4 N at 1.56 Å. At a charge of 0, with one unpaired electron and 95% of the atoms' spin on one Ce, it has 4 N at 2.02 Å, where B had 4 N at 1.56 Å.", "In DD-RSH-CAM some of the charge is in a band at a charge of −1, −2 and −3, so those are left out.", "The defect's own relaxation in DD-RSH-CAM gained 0.02 eV at +2, 0.03 eV at +1 and 0.02 eV at 0.", "At a charge of 0 the defect can capture a hole from the valence-band top, which frees 4.21 eV. The atoms then move, by 0.4 amu^½ Å in mass-weighted distance, and give 0.49 eV to phonons, so the emission peaks at 3.71 eV. Of that relaxation, 0.18 eV is the correction for the cell's size, mostly for the ions' polarisation beyond it. The motion and its forces are only those within the cell. By the forces that set off that motion, the phonons' mean energy is 136 meV, and so the Huang–Rhys factor is 3.6. That makes the band 0.61 eV wide at half its height in the cold, and 0.61 eV at 300 K. The two states' parabolas cross 7.0 eV up, which is the classical barrier to capture without light. Any error in DD-RSH-CAM's gap passes into these energies. Stiff modes rule the phonons' mean energy, so the Huang–Rhys factor is a lower bound. This isn't the light of a transition within Ce's own d or f shells, which wasn't calculated. This hybrid's light, as it's calculated here, wasn't checked against measurement.", "Where Ce has a partly filled d or f shell, its levels are less sure, since its starting structures and spins come from semilocal functionals, and a hybrid too can misplace such a shell. Spin–orbit coupling is left out, though it is strong in the f shell of Ce."]}, "run_times": ["HSE06 single point, with a search for lower states, in our DFT code, 2 runs (128 atoms): 215 to 228 s each on 8 vCPUs (AMD EPYC, Intel Xeon).", "HSE06 relaxation, with a search for lower states, in our DFT code, 7 runs (128 atoms): 81 to 11,833 s each on 8 vCPUs (AMD EPYC, Intel Xeon).", "HSE06 band edges of the host in our DFT code (2 atoms): 5 s on 16 vCPUs (AMD EPYC).", "DD-RSH-CAM single point, with a search for lower states, in our DFT code, 2 runs (128 atoms): 271 to 333 s each on 8 vCPUs (AMD EPYC, Intel Xeon).", "DD-RSH-CAM relaxation, with a search for lower states, in our DFT code, 7 runs (128 atoms): 178 to 21,516 s each on 8 vCPUs (AMD EPYC, Intel Xeon).", "DD-RSH-CAM band edges of the host in our DFT code (2 atoms): 8 s on 16 vCPUs (AMD EPYC).", "HSE06 single point of a reference in our DFT code, 2 runs (1 to 12 atoms): 19 to 41 s each on 8 vCPUs (AMD EPYC).", "r²SCAN single point, with a search for lower states, in our DFT code, 3 runs (128 atoms): 38 to 337 s each on 8 vCPUs (AMD EPYC, Intel Xeon).", "r²SCAN single point of a reference in our DFT code, 2 runs (1 to 12 atoms): 3 to 9 s each on 8 vCPUs (AMD EPYC).", "G₀W₀ of the host in our DFT code (2 atoms): 7 s on 16 vCPUs (AMD EPYC).", "G₀W₀ of a doped supercell in our DFT code (128 atoms): 46 s on 16 vCPUs (AMD EPYC)."]}